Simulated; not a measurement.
{"formula": "CuAuSe4", "space_group": "P2_1/m", "property": "surface energy and band edges", "of": {"face": "(1 0 -1)", "termination": "Se, with 2 Se at 0.85 Å beneath it as cut"}, "method": {"name": "r²SCAN on a slab, with HSE06 for the band edges that are marked so", "program": "dft", "known_error": "In our tests on ten faces, ionisation energies were on average 0.4 eV off in HSE06 and 0.8 in r²SCAN, and up to 1.1 and 1.7 too low (MgO), and seven faces' affinities 0.3 and 0.4 eV off on average, and up to 0.9 and 1.2; the surface energy is untested."}, "notes": ["The cut breaks 3.0 Cu–Se (2.42 Å) bonds per nm², for the two new faces together.", "The slab is bare and stoichiometric. A learned potential (PET-OMat) chose its cut and starting positions, from which r²SCAN relaxed it, with its middle held. A reconstruction may have been missed.", "The values leave out spin–orbit coupling.", "The remaining notes are on the crystal's structure and ground state.", "r²SCAN puts Cu's and Ag's filled d levels too high, so such a compound's gap is typically 0.6 to 1.1 eV too narrow, and can close."], "values": {"surface_energy_J_per_m2": 0.2, "ionisation_energy_eV": 5.16, "electron_affinity_eV": 5.05, "ionisation_energy_hse06_eV": 5.49, "electron_affinity_hse06_eV": 5.01, "gap_at_face_eV": 0.11, "tensile_surface_stress_averaged_over_directions_N_per_m": -0.1, "outer_atoms_move_out_from_slab_middle_A": {"Se": 0.03}}, "structure": {"cell": {"a": 4.488, "b": 7.453, "c": 8.124, "beta": 93.62}, "sites": [["Cu", "2e", 0.4605, 0.25, 0.3385], ["Au", "2a", 0, 0, 0], ["Se", "2e", 0.5676, 0.25, 0.632], ["Se", "2e", 0.6541, 0.25, 0.0675], ["Se", "4f", 0.1038, 0.4995, 0.3054]], "relaxed_in": "r²SCAN", "starting_structure": "a measured one from the Crystallography Open Database", "slab": {"atoms": 60, "thickness_A": 20.1, "surface_cell": {"a": 7.45, "b": 9.03, "gamma": 90.0}}}, "ground_state": {"method": "r²SCAN", "program": "dft", "energy_above_hull_meV_per_atom": 0, "magnetic_order": "none"}, "run_times": {"this_property": ["The learned potential PET-OMat, first guess at the structure, which DFT may not use (12 atoms): 10 s on 4 vCPUs (AMD EPYC).", "The learned potential PET-OMat, screening and relaxations of candidate slabs, 3 runs (at most 128 atoms): from 41 s (1 face) to 7.8 min (16 faces) on 16 vCPUs (AMD EPYC), summing to 10 min.", "r²SCAN relaxation in a fixed cell, 6 runs (cell with vacuum): from 23 s (24 atoms, 15 k-points, 7 steps) to 51 s (60 atoms, 9 k-points, 4 steps) on 16 vCPUs (AMD EPYC), summing to 4.1 min.", "r²SCAN single point, 13 runs: from 17 s (24 atoms, 64 k-points) to 7.6 min (120 atoms, 28 k-points, cell with vacuum) on 16 vCPUs (AMD EPYC), summing to 22 min.", "r²SCAN single point, 6 runs: from 30 s (12 atoms, 144 k-points) to 55 s (36 atoms, 6 k-points, cell with vacuum) on 4 vCPUs (AMD EPYC), summing to 3.6 min.", "r²SCAN single point with band energies, 3 runs (cell with vacuum): from 56 s (36 atoms, 28 k-points, bands at 26 k-points) to 1.8 min (60 atoms, 16 k-points, bands at 14 k-points) on 16 vCPUs (AMD EPYC), summing to 4.4 min.", "r²SCAN single point with band energies, 2 runs (12 atoms, bands at 1 k-point): 14 s (54 k-points) and 20 s (72 k-points) on 4 vCPUs (AMD EPYC).", "HSE06 single point with band energies (12 atoms, 54 k-points, bands at 8 k-points): 53 s on 16 vCPUs (AMD EPYC).", "HSE06 single point (12 atoms, 54 k-points): 88 s on 16 vCPUs (AMD EPYC).", "HSE06 single point, 3 runs (cell with vacuum): from 74 s (24 atoms, 12 k-points) to 2.8 min (36 atoms, 6 k-points) on 16 vCPUs (AMD EPYC), summing to 6.5 min.", "Together these used 13 vCPU-hours.", "These runs were for 5 cuts of its faces together."]}}